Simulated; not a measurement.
{"formula": "SrCa2PdN", "space_group": "P4/mmm", "property": "optical response and colour of a metal", "method": {"name": "r²SCAN", "program": "dft", "known_error": "In our tests on 21 metals, its reflectance near 633 nm missed the measured one by 4 percentage points in the median, but by 19 to 28 in copper, TiN and AuAl₂, and in an earlier test by 38 in VN."}, "notes": ["The spectrum is that of independent particles, without local fields or spin–orbit coupling. The free electrons' damping isn't calculated, but taken as 0.1 eV. The transitions between bands are smeared by 0.1 eV, and their lifetimes, which would smooth peaks and dips, are left out.", "A reflectance is a flat surface's at normal incidence, and the colour is that of its mirror reflection in daylight. They and ε are means over polarisations. The film is free-standing and has that mean ε, and the sunlight is AM1.5G. The sphere is far smaller than the wavelength, and a value for a range is a mean over photon energy.", "The lowest plasmon is taken as the first energy at which ε₁ rises through zero with an ε₂ under 2, or under 5 if that zero is sharp. The strongest peak of energy loss can lie far higher."], "structure": {"cell": {"a": 4.757, "c": 5.2}, "sites": [["Sr", "1a", 0, 0, 0], ["Ca", "2e", 0, 0.5, 0.5], ["Pd", "1c", 0.5, 0.5, 0], ["N", "1b", 0, 0, 0.5]], "relaxed_in": "r²SCAN", "starting_structure": "a calculated one from the Alexandria database"}, "values": {"unscreened_plasma_energy_of_free_electrons_eV": 3.56, "least_unscreened_plasma_energy_over_polarisations_eV": 3.5, "polarisation_of_plasmon_and_onset": "none, as they are those of the mean ε", "lowest_plasmon_eV": 1.22, "interband_onset_eV": null, "width_of_clear_window_above_plasmon_eV": 0.0, "reflectance_percent": {"450 nm": 38, "550 nm": 37, "633 nm": 36, "650 nm": 35}, "permittivity_at_633_nm": {"ε1": 8.1, "ε2": 9.8}, "interband_ε2": {"0.5 eV": 4.7, "0.75 eV": 3.1, "1 eV": 1.9, "1.25 eV": 1.6, "1.5 eV": 2.5, "2 eV": 10, "3 eV": 9.0, "5 eV": 2.3}, "colour_CIELAB": {"L*": 67, "a*": 0, "b*": -2, "C*": 2}, "sunlight_absorbed_by_an_opaque_piece_percent": 59, "daylight_through_a_10_nm_film_percent": 40, "width_of_hyperbolic_range_eV": 0.0, "absorption_of_a_small_sphere_in_water_um2_per_um3": {"400 to 700 nm": 18, "700 to 1350 nm": 14}, "mean_interband_ε2_from_800_to_2500_nm": 2.5}, "ground_state": {"method": "r²SCAN", "program": "dft", "energy_above_hull_meV_per_atom": 108, "magnetic_order": "none"}, "notes_on_the_results": {"notes": ["The free electrons' plasma energy is 3.56 eV (3.5 across c and 3.7 along c). With the transitions between bands, the lowest plasmon lies at 1.22 eV, where the mean ε₁ rises through zero and ε₂, with the free electrons' part, is 2.2. With such a loss a zero counts only if its width is under a fifth of its energy, and this one's width is 0.20 eV, which depends on the assumed damping. By axis, the lowest plasmons are: 1.18 eV across c and 1.31 eV along c.", "Up to 8 eV, the mean ε₂ of the transitions between bands has local peaks of 10 at 2.1 eV, 3.0 at 5.2 eV and 3.2 at 7.5 eV. It is already over 1 at 0.3 eV, the lowest energy that is looked at, so no onset is given. It is over 1 at the plasmon, so no clear window, in which it would stay under 1, opens there.", "At 633 nm, depending on the polarisation, it reflects 37% across c and 33% along c, a contrast of 4 points.", "Between 0.5 and 5 eV, a small sphere of it in water absorbs with its most prominent peak at 4.16 eV, where its cross-section for each volume is 120 μm² per μm³ and ε is −2.3 + 2.6i for the polarisation that absorbs most. The sphere's plasmon needs ε₁ near −3.5 and a small ε₂.", "From 2.69 eV to 3.23 eV, ε₁ is negative for one polarisation and positive for another, and that is the widest of several such stretches. But to count as hyperbolic it has to be larger in size than ε₂ in both, and no such range is 0.05 eV wide. Within that stretch it comes nearest at 3.06 eV, where ε is 2.8 + 9.6i across c and −2.5 + 8.6i along c."]}, "run_times": {"this_property": ["r²SCAN single point with independent-particle optics (5 atoms, 490 k-points, 245-point k-mesh for the optics, 82 bands, k·p interpolation between the k-points): 20 s on 4 vCPUs (Intel Xeon)."]}}